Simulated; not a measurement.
{"formula": "KTlZnCl6", "space_group": "P312", "property": "band gap", "method": {"name": "HSE06, without phonons or spin–orbit coupling, but for the values that name the coupling", "program": "dft", "known_error": "In our tests on 31 oxides and halides of Zn, Cd, Ga, In, Ge, Sn or Sb, HSE06's gap was nearly always narrower than the measured one, by 0.55 eV on average."}, "notes": ["HSE06's band edges were sought on its k-mesh, at points where the ground state's bands lie at or near their edges, and where its own levels pointed to a narrower gap. So a place that symmetry doesn't fix is usually taken from those bands, and is only rough.", "The change that spin–orbit coupling makes to the gap is from HSE06 made self-consistent with it.", "Coordinates of k are in the reciprocal axes of the conventional cell."], "structure": {"cell": {"a": 6.542, "c": 6.71}, "sites": [["K", "1a", 0, 0, 0], ["Tl", "1d", "1/3", "2/3", 0.5], ["Zn", "1f", "2/3", "1/3", 0.5], ["Cl", "6l", 0.3775, 0.0162, 0.7162]], "relaxed_in": "r²SCAN+rVV10", "starting_structure": "a calculated one from the Alexandria database"}, "values": {"band_gap_eV": 3.63, "gap_type": "indirect", "valence_top_at": "near k = (0.1, 0.1, 0.38)", "conduction_bottom_at": "Γ", "least_direct_gap_eV": 3.67, "least_direct_gap_at": "Γ", "band_gap_with_spin_orbit_eV": 3.62, "least_direct_gap_with_spin_orbit_eV": 3.65}, "ground_state": {"method": "r²SCAN+rVV10", "program": "dft", "energy_above_hull_meV_per_atom": 14, "band_gap_eV": 2.81, "band_gap_with_spin_orbit_eV": 2.8, "magnetic_order": "none"}, "run_times": {"this_property": ["HSE06 single point with band energies, 2 runs (9 atoms, bands at 2 k-points): 33 s (3×3×3 k-mesh) and 38 s (4×4×4 k-mesh) on 16 vCPUs (Intel Xeon).", "HSE06+SOC single point with band energies (9 atoms, 3×3×3 k-mesh, bands at 2 k-points): 2.6 min on 16 vCPUs (Intel Xeon).", "Together these used 61 vCPU-minutes."]}}